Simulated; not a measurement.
{"formula": "CuZnSn", "space_group": "F-43m", "property": "orbital make-up of the electronic states", "method": {"name": "r²SCAN, with Löwdin's projections of the states", "program": "our DFT code", "known_error": "In our tests on 61 crystals, our DFT code and VASP agreed within 0.05 eV on a centre and 1 point on a share nine times in ten, but another choice of orbitals often changes a share by 10 to 60% of itself, and typically moves a centre by 0.1 eV, or by 0.3 for an early metal's d and 0.7 for a metal's p."}, "notes": ["Our DFT code projects the states on free atoms' orbitals, made orthogonal by Löwdin's method, and our own script averages over energy, so counts and shares are approximate.", "A shell's centre is the mean energy of the middle 80% of its filled states, over all its element's atoms, and its marks are the means around their 10% and 90% points. Its count includes its share of the bonds, so a formally empty shell has one too.", "In our tests against measurement (in arXiv:1505.05245 and arXiv:2007.11150), r²SCAN put the d states of Zn and Cd 1.6 to 3.2 eV too high.", "Energies are from the Fermi level, and states are counted down to −12 eV, or −17 for Zn 3d, Sn 5s and Sn 5p. A shell may have gaps between its marks, so its centre is a mean and needn't be a level. Weight in a distant band can pull a mark far out, and the centre too.", "Densities of states are of both spins, and are converged to about 5%, except beside narrow peaks and in dips. Those at the Fermi level are averaged over about 0.1 eV, so beside a steep edge they take in its tail.", "The rest of the states lies in shells that aren't named, such as most elements' outer s, or in no orbital, as between the atoms. Most metals' empty p shells aren't projected on, so their neighbours' counts and shares take in part of that weight.", "These states are calculated without spin–orbit coupling, which would split Sn 5p.", "The remaining notes are on the crystal's structure and ground state.", "r²SCAN puts grey tin, the reference for Sn, about 0.1 eV per atom too far below white tin, the metal (against the real difference in Mehl et al., arXiv:2010.07168). So a metal's formation energy can be about 0.1 eV too high for each Sn atom, as our fit to measured intermetallics also finds, with a wide scatter. That changes its energy above the hull only where elemental Sn is a competing phase."], "values": {"filled_shells": {"Cu 3d": {"electrons_per_atom": 9.7, "centre_eV": -3.8, "lower_mark_eV": -4.6, "upper_mark_eV": -3.0}, "Zn 3d": {"electrons_per_atom": 10.0, "centre_eV": -7.6, "lower_mark_eV": -7.8, "upper_mark_eV": -7.3}, "Sn 5s": {"electrons_per_atom": 1.7, "centre_eV": -7.58, "lower_mark_eV": -9.9, "upper_mark_eV": -2.4}, "Sn 5p": {"electrons_per_atom": 3.4, "centre_eV": -3.21, "lower_mark_eV": -6.8, "upper_mark_eV": -0.6}}, "states_at_the_fermi_level_per_eV_per_atom": 0.3, "mean_states_per_eV_per_atom_in_ranges_from_the_fermi_level": {"−1.5 to 0 eV": 0.33, "−0.3 to 0 eV": 0.3, "0 to 0.3 eV": 0.3, "0 to 1.5 eV": 0.28}, "shares_at_the_fermi_level_percent": {"Sn 5p": 54, "Cu 3d": 9, "Sn 5s": 6, "Zn 3d": 1, "the rest": 29}, "states_at_the_fermi_level_per_eV_per_atom_of_its_element": {"Cu 3d": 0.083, "Zn 3d": 0.01, "Sn 5s": 0.056, "Sn 5p": 0.48}}, "structure": {"cell": {"a": 6}, "sites": [["Cu", "4a", 0, 0, 0], ["Zn", "4c", 0.25, 0.25, 0.25], ["Sn", "4d", 0.75, 0.75, 0.75]], "relaxed_in": "r²SCAN", "starting_structure": "a calculated one from the Open Quantum Materials Database"}, "ground_state": {"method": "r²SCAN", "program": "our DFT code", "energy_above_hull_meV_per_atom": 69, "magnetic_order": "none"}, "notes_on_the_results": {"notes": ["Within 1.5 eV of the Fermi level the density of states, per eV and atom and averaged over about 0.1 eV, is highest (0.39) at the lower end of that range. Within 1.5 eV of the Fermi level it is lowest (0.25) at +1.30 eV."]}, "run_times": {"this_property": ["Our DFT code, r²SCAN single point with density of states (3 atoms, 10×10×10 k-mesh, 19×19×19 k-mesh for the density of states): 15 s on 4 vCPUs (AMD EPYC)."]}}